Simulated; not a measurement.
{"formula": "C24H22Na2O12P4", "space_group": "P-1", "property": "surface energy and band edges", "of": {"face": "(0 1 0)", "terminations": ["O (out of CO), with H at 1.09 Å beneath it as cut", "O, with H at 0.39 Å, H at 0.84 Å, C (out of CO) at 0.93 Å and O at 1.07 Å beneath it as cut"]}, "method": {"name": "r²SCAN+rVV10 on a slab, with HSE06 for the band edges that are marked so", "program": "dft", "known_error": "In our tests on ten faces, ionisation energies were on average 0.4 eV off in HSE06 and 0.8 in r²SCAN, and up to 1.1 and 1.7 too low (MgO), and seven faces' affinities 0.3 and 0.4 eV off on average, and up to 0.9 and 1.2; the surface energy is untested."}, "notes": ["The band edges are the crystal's own, and leave out the face's states in the gap, which either side may hold.", "The cut isn't flat, but goes round some atoms.", "The cut breaks 3.8 Na–O (2.39 to 2.41 Å) bonds per nm², besides 2.5 H–O (1.45 to 1.49 Å) contacts and 1.3 H···O (1.56 Å) hydrogen bonds, for the two new faces together.", "The slab's two sides differ, so its energy and stress are their means, and any pair of numbers is in the order of the terminations.", "The slab is bare and stoichiometric. A learned potential (PET-OMat) chose its cut and starting positions, from which r²SCAN+rVV10 relaxed it, with its middle held. A reconstruction may have been missed.", "The remaining notes are on the crystal's structure and ground state.", "The gap in r²SCAN+rVV10 is typically 20 to 30% too narrow, by our tests."], "caution": "Some of these results are doubtful; see the notes after them.", "values": {"mean_surface_energy_J_per_m2": 0.36, "ionisation_energy_eV": [6.82, 6.73], "electron_affinity_eV": [3.7, 3.61], "ionisation_energy_hse06_eV": [7.21, 7.11], "electron_affinity_hse06_eV": [3.42, 3.32], "filled_surface_states_above_valence_top_eV": 0.34, "mean_tensile_surface_stress_averaged_over_directions_N_per_m": 0.5, "outer_atoms_move_out_from_slab_middle_A": [{"O": -0.17}, {"O": -0.42}]}, "structure": {"cell": {"a": 5.654, "b": 7.814, "c": 14.174, "alpha": 89.19, "beta": 84.76, "gamma": 82.56}, "sites": [["Na", "2i", 0.1978, 0.3144, 0.008], ["H", "2i", 0.005, 0.0391, 0.7223], ["H", "2i", 0.0845, 0.0117, 0.1155], ["H", "2i", 0.1321, 0.5058, 0.7733], ["H", "2i", 0.1003, 0.0989, 0.5566], ["H", "2i", 0.1819, 0.1555, 0.4254], ["H", "2i", 0.2512, 0.5833, 0.6105], ["H", "2i", 0.2792, 0.2132, 0.2588], ["H", "2i", 0.3443, 0.6438, 0.4814], ["H", "2i", 0.4608, 0.718, 0.3184], ["H", "2i", 0.4462, 0.5404, 0.889], ["H", "2i", 0.5043, 0.095, 0.8974], ["C", "2i", 0.0276, 0.4745, 0.7171], ["C", "2i", 0.0357, 0.5232, 0.4504], ["C", "2i", 0.0946, 0.5172, 0.624], ["C", "2i", 0.1729, 0.6101, 0.2605], ["C", "2i", 0.1842, -0.0033, 0.6904], ["C", "2i", 0.237, 0.6091, 0.4269], ["C", "2i", 0.2397, 0.0301, 0.5952], ["C", "2i", 0.3041, 0.6519, 0.3339], ["C", "2i", 0.357, 0.911, 0.7448], ["C", "2i", 0.361, 0.1107, 0.3945], ["C", "2i", 0.4154, 0.1443, 0.2993], ["C", "2i", 0.4695, 0.9797, 0.5505], ["P", "2i", 0.2581, 0.6625, 0.1393], ["P", "2i", 0.2977, 0.8868, 0.8703], ["O", "2i", 0.0248, 0.8736, 0.8926], ["O", "2i", 0.1057, 0.5816, 0.0772], ["O", "2i", 0.2604, 0.8582, 0.1316], ["O", "2i", 0.3339, 0.0611, 0.916], ["O", "2i", 0.4547, 0.736, 0.9058], ["O", "2i", 0.4666, 0.4114, 0.88]], "relaxed_in": "r²SCAN+rVV10", "starting_structure": "a measured one from the Crystallography Open Database", "slab": {"atoms": 192, "thickness_A": 23.2, "surface_cell": {"a": 5.65, "b": 14.17, "gamma": 95.2}}}, "ground_state": {"method": "r²SCAN+rVV10", "program": "dft", "energy_above_hull_meV_per_atom": 111, "magnetic_order": "none"}, "notes_on_the_results": {"notes": ["Relaxing moves H atoms by up to 1.5 Å, so the values are of a face that has rearranged, and may no longer end as it was cut."]}, "run_times": {"this_property": ["The learned potential PET-OMat, first guess at the structure, which DFT may not use (64 atoms): 49 s on 4 vCPUs (AMD EPYC).", "The learned potential PET-OMat, screening and relaxations of candidate slabs, 4 runs: from 8.7 min (at most 128 atoms, 1 face) to 28 min (at most 200 atoms, 7 faces) on 16 vCPUs, summing to 59 min.", "r²SCAN+rVV10 relaxation in a fixed cell, 8 runs (cell with vacuum): from 48 s (128 atoms, 9 k-points, 7 steps) to 6.1 min (192 atoms, 6 k-points, 24 steps) on 16 vCPUs (Intel Xeon), summing to 24 min.", "r²SCAN+rVV10 single point, 16 runs: from 11 s (64 atoms, 24 k-points) to 4.1 min (320 atoms, 6 k-points, cell with vacuum) on 16 vCPUs, summing to 14 min.", "r²SCAN+rVV10 single point with band energies, 6 runs: from 10 s (64 atoms, 12 k-points, bands at 1 k-point) to 6.9 min (320 atoms, 6 k-points, bands at 14 k-points, cell with vacuum) on 16 vCPUs (Intel Xeon), summing to 13 min.", "HSE06 single point with band energies (64 atoms, 12 k-points, bands at 2 k-points): 30 s on 32 vCPUs (Intel Xeon).", "HSE06 single point, 4 runs (cell with vacuum): from 85 s (64 atoms, 6 k-points) to 3.6 min (192 atoms, 2 k-points) on 16 vCPUs (Intel Xeon), summing to 9.4 min.", "Together these used 32 vCPU-hours.", "These runs were for 4 cuts of its faces together."]}}